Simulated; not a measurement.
{"series": "Thermal ALD on ε-TaN(10-11) from Ta(CH3O)5", "what_changes": "the co-reactant", "about": "These values are gathered from the members' own records, and the series may have further members that aren't given here. A pair of members is compared in the methods that have both. The methods disagree on it if two put it in opposite orders, each by more than any stated margin, and it's otherwise too close to tell if one is within that margin. Signs are counted likewise. A percentage is null where the mean size is within the margin. Agreement between methods doesn't show that they're right.", "quantities": [{"quantity": "the lowest temperature at which the film grows, limited or not, in K", "methods_and_checks": ["Our own mean-field simulations of thermal ALD on one face of the film, every 25 °C from 50 to 650 °C, with rate constants from plane-wave DFT: rev-vdW-DF2's structures and vibrations, and each functional's single points. Doses are 10 Pa of the precursor for 2 s and 100 Pa of each co-reactant for 10 s. optB88-vdW is close kin to rev-vdW-DF2, and RPBE has no dispersion, which can give a molecule a false barrier to landing. The model has only the film's own surface and buries free carbon only where a quantity says so, so it can miss the decomposition that ends a real window. It assumes that by-products never return, so that an uphill cycle can run, that a dose of Si or B limits itself, and that just one layer of a compound film can react in a cycle, and mixes freely. It also assumes that H and a co-reactant's own species don't crowd the precursor's, though in DFT's layers they do. Many windows rest on that, so a note gives rev-vdW-DF2's value with shared crowding where it differs. Each cycle has its own list of steps, whose choice can change a carbon-bearing precursor's growth hundreds of times, and decide whether there is any. A full layer can jam, since a step's products need their whole size in it, which can give a false lack of growth. Growth can be very sensitive to those sizes: making one residue 7% smaller cut one cycle's a hundredfold, and giving fragments that differ only in H their own sizes, in place of one, moved some onsets by over 200 K, in several functionals alike. Growth counts as the film's where it's near its composition, the precursor doesn't go on depositing with its residues, and no one foreign solid stays favoured, with over one atom a nm² of its foreign elements on the face, through all the doses (in unlimited growth, the precursor's) of the last cycle, or of most of the last ones where they swing. One usually is after some dose, so a real film may be impure. Growth doesn't count as self-limited where a longer dose of the precursor, or of a co-reactant with Al or Zn, was found to raise the deposit steeply, to several layers. All four functionals put every checked deposition from a halide, a carbonyl or RuO4 too far uphill, by about half of its enthalpy's mean size, so a lack of growth, or etching, may be false even where they agree. This model missed our pass mark against published processes (70% of each outcome right, and temperatures within 50 K, better than guessing their median and 75% in order). So did an earlier version, whose cases guided its changes. It ran at its own doses, on flat faces, and is fitted to no case, but wasn't built blind to any. Growth counted, self-limited or not, at any temperature that the paper tried, unless one foreign solid stayed favoured. The figures are rev-vdW-DF2's. Its new cases are too few for a pass. Of 6 processes that grew the metal, it grew it in 3, but all of those are just old cases with one more dose. In 6 that grew an oxide or a nitride, it grew no metal, but nothing else either. For 7 precursors, its temperatures of decomposition were a mean 219 K from the published ones (42% of the absolute temperature; +162 K with its sign), or 120 K (23%; +40 K) if their carbon can become graphite, against 85 K for guessing their median. Many of the published ones are only upper bounds, and one is disputed. On the old cases, which are no test of the changes, it grew the metal in 19 of the 24 that did (RPBE in 4, and rev-vdW-DF2 in 2 if every adsorbate crowds every other), and wrongly in 3 of the 11 that didn't. It was off by 78 K (16%; +58 K) in 18 lowest reported temperatures of growth, against 47 K for guessing, and by 267 K (50%; +255 K) in 8 of decomposition, or 126 K (24%; +37 K) with graphite, against 86 K. Temperatures outside 50 to 650 °C count as those ends, and without graphite 9 of the 15 precursors didn't decompose below 650 °C. Most of the processes that grew the metal burn the ligands of Ru, Rh or Ir, and none confirms the model's growth from a chloride, or of a silicide or an aluminide. The model also missed our pass mark on published processes for Co, Cu, Ni, Pt, W and four nitrides, with no silicide or aluminide among them. They were listed beforehand, but the model was then changed after runs on closely related cycles, and a few weren't calculated. In rev-vdW-DF2 it grew the metal in 13 of 15 that did (7 if every adsorbate crowds every other, and 4 in RPBE), though two of those were only a Cu precursor's own decomposition. The count stayed at 13 until more of nitrogen's steps were added, which made it 14, but that came after these results had been seen, so the gain is no test. It grew the metal in just 2 of 12 more that had been set aside as poorer tests. It grew a conducting nitride in 2 of 10 that did, and only from 450 °C. Of 28 that gave an oxide, another nitride or nothing, it wrongly grew the conductor in 11 (4 with that crowding), and nothing in 14. With O₂ or O₃ as the only co-reactant, all 12 processes of Co, Cu, Ni and W really gave oxides, but it gave the metal in 7. It was off by a mean 122 K (23% of the absolute temperature; +89 K with its sign) in 11 lowest reported temperatures of growth, most of all on the nitrides, against 79 K for guessing their median. In 11 temperatures of decomposition, many only bounds and none on Cu or Ni, it was off by 264 K (51%; +264 K), or 135 K (26%; +84 K) with graphite, against 66 K. Those figures count as 650 °C the 2 that didn't grow below that, and the 7 that didn't decompose (1 with graphite)."], "members": [{"member": "(CH3)2NNH2", "note": "None up to 923 K in rev-vdW-DF2, r²SCAN+rVV10, optB88-vdW and RPBE. The cycles already deposit from 673 K in r²SCAN+rVV10 (solid C) and 623 K in optB88-vdW (solid C), and only the favouring of that solid keeps this from counting. How much of it would form wasn't calculated. On a nitride the model has only some of the states through which a real cycle may run, and the metal has to lose its halogens and organic ligands before it joins the film. That can decide the outcome, so a lack of growth may be false. Any metal from the precursor by itself grows at this compound face's rates, though it would soon cover the face, so such growth may be false. The precursor's carbon has no sink in the model's main runs, so any that stays shuts the face, and limits the growth by assumption. A lack of deposition by the precursor alone, or a window's upper end, is therefore no sign that it's stable. In the other limit, if its carbon can also become graphite with no barrier, which may be too easy, the precursor alone first goes on depositing at 250 °C in rev-vdW-DF2. Only bare C atoms and chains become graphite, so any other fragments can jam the face, and delay that by over 100 K."}, {"member": "(CH3)3CNH2", "note": "None up to 923 K in rev-vdW-DF2, r²SCAN+rVV10, optB88-vdW and RPBE. On a nitride the model has only some of the states through which a real cycle may run, and the metal has to lose its halogens and organic ligands before it joins the film. That can decide the outcome, so a lack of growth may be false. Any metal from the precursor by itself grows at this compound face's rates, though it would soon cover the face, so such growth may be false. The precursor's carbon has no sink in the model's main runs, so any that stays shuts the face, and limits the growth by assumption. A lack of deposition by the precursor alone, or a window's upper end, is therefore no sign that it's stable. In the other limit, if its carbon can also become graphite with no barrier, which may be too easy, the precursor alone first goes on depositing at 250 °C in rev-vdW-DF2. Only bare C atoms and chains become graphite, so any other fragments can jam the face, and delay that by over 100 K."}, {"member": "H2 and then NH3", "note": "None up to 923 K in rev-vdW-DF2, r²SCAN+rVV10 and optB88-vdW. With shared crowding, 648 K. On a nitride the model has only some of the states through which a real cycle may run, and the metal has to lose its halogens and organic ligands before it joins the film. That can decide the outcome, so a lack of growth may be false. In rev-vdW-DF2 a deposit of another composition grows at 225 to 325 °C, which doesn't count as the film. At 225 °C the solids gain 1.7 N for each Ta. Any metal from the precursor by itself grows at this compound face's rates, though it would soon cover the face, so such growth may be false. The precursor's carbon has no sink in the model's main runs, so any that stays shuts the face, and limits the growth by assumption. A lack of deposition by the precursor alone, or a window's upper end, is therefore no sign that it's stable. In the other limit, if its carbon can also become graphite with no barrier, which may be too easy, the precursor alone first goes on depositing at 250 °C in rev-vdW-DF2. Only bare C atoms and chains become graphite, so any other fragments can jam the face, and delay that by over 100 K. Growth counts as self-limited at 625 to 650 °C in RPBE, though it's unlimited at a lower temperature. Only thresholds tell the two apart, so it may still rise in step with the dose. In rev-vdW-DF2 at 275 to 400 °C a dose converts or removes nearly all of the main solid in the one layer within reach, so with a deeper reach it might go on.", "RPBE": 823.0}, {"member": "N2H4", "note": "None up to 923 K in rev-vdW-DF2, r²SCAN+rVV10 and optB88-vdW. With shared crowding, 648 K. The cycles already deposit from 498 K in rev-vdW-DF2 (solid C), 623 K in r²SCAN+rVV10 (solid C) and 598 K in optB88-vdW (solid C), and only the favouring of that solid keeps this from counting. How much of it would form wasn't calculated. On a nitride the model has only some of the states through which a real cycle may run, and the metal has to lose its halogens and organic ligands before it joins the film. That can decide the outcome, so a lack of growth may be false. In rev-vdW-DF2 a deposit of another composition grows at 375 to 475 °C, which doesn't count as the film. At 375 °C the solids gain 0.47 N for each Ta. Any metal from the precursor by itself grows at this compound face's rates, though it would soon cover the face, so such growth may be false. The precursor's carbon has no sink in the model's main runs, so any that stays shuts the face, and limits the growth by assumption. A lack of deposition by the precursor alone, or a window's upper end, is therefore no sign that it's stable. In the other limit, if its carbon can also become graphite with no barrier, which may be too easy, the precursor alone first goes on depositing at 250 °C in rev-vdW-DF2. Only bare C atoms and chains become graphite, so any other fragments can jam the face, and delay that by over 100 K. Growth counts as self-limited at 625 °C in RPBE, though it's unlimited at a lower temperature. Only thresholds tell the two apart, so it may still rise in step with the dose. In rev-vdW-DF2 at 200 to 225 and 275 to 325 °C a dose converts or removes nearly all of the main solid in the one layer within reach, so with a deeper reach it might go on.", "RPBE": 823.0}, {"member": "NH3", "note": "None up to 923 K in rev-vdW-DF2, r²SCAN+rVV10 and optB88-vdW. With shared crowding, 773 K. On a nitride the model has only some of the states through which a real cycle may run, and the metal has to lose its halogens and organic ligands before it joins the film. That can decide the outcome, so a lack of growth may be false. In rev-vdW-DF2 a deposit of another composition grows at 225 to 325 °C, which doesn't count as the film. At 225 °C the solids gain 1.7 N for each Ta. Any metal from the precursor by itself grows at this compound face's rates, though it would soon cover the face, so such growth may be false. The precursor's carbon has no sink in the model's main runs, so any that stays shuts the face, and limits the growth by assumption. A lack of deposition by the precursor alone, or a window's upper end, is therefore no sign that it's stable. In the other limit, if its carbon can also become graphite with no barrier, which may be too easy, the precursor alone first goes on depositing at 250 °C in rev-vdW-DF2. Only bare C atoms and chains become graphite, so any other fragments can jam the face, and delay that by over 100 K. In rev-vdW-DF2 at 300 to 375 °C a dose converts or removes nearly all of the main solid in the one layer within reach, so with a deeper reach it might go on.", "RPBE": 823.0}, {"member": "NH3 and then H2", "note": "None up to 923 K in rev-vdW-DF2, r²SCAN+rVV10 and optB88-vdW. With shared crowding, 598 K. The cycles already deposit from 548 K in rev-vdW-DF2 (solid C) and 548 K in r²SCAN+rVV10 (solid C), and only the favouring of that solid keeps this from counting. How much of it would form wasn't calculated. On a nitride the model has only some of the states through which a real cycle may run, and the metal has to lose its halogens and organic ligands before it joins the film. That can decide the outcome, so a lack of growth may be false. In rev-vdW-DF2 a deposit of another composition grows at 225 to 250 °C, which doesn't count as the film. At 225 °C the solids gain 1.4 N for each Ta. Any metal from the precursor by itself grows at this compound face's rates, though it would soon cover the face, so such growth may be false. The precursor's carbon has no sink in the model's main runs, so any that stays shuts the face, and limits the growth by assumption. A lack of deposition by the precursor alone, or a window's upper end, is therefore no sign that it's stable. In the other limit, if its carbon can also become graphite with no barrier, which may be too easy, the precursor alone first goes on depositing at 250 °C in rev-vdW-DF2. Only bare C atoms and chains become graphite, so any other fragments can jam the face, and delay that by over 100 K. Growth counts as self-limited at 575 to 650 °C in RPBE, though it's unlimited at a lower temperature. Only thresholds tell the two apart, so it may still rise in step with the dose. In rev-vdW-DF2 at 275 to 400 °C a dose converts or removes nearly all of the main solid in the one layer within reach, so with a deeper reach it might go on.", "RPBE": 798.0}]}, {"quantity": "the width of the film's window of self-limited growth up to 400 °C, in K (25 for each temperature in it)", "methods_and_checks": ["Our own mean-field simulations of thermal ALD on one face of the film, every 25 °C from 50 to 650 °C, with rate constants from plane-wave DFT: rev-vdW-DF2's structures and vibrations, and each functional's single points. Doses are 10 Pa of the precursor for 2 s and 100 Pa of each co-reactant for 10 s. optB88-vdW is close kin to rev-vdW-DF2, and RPBE has no dispersion, which can give a molecule a false barrier to landing. The model has only the film's own surface and buries free carbon only where a quantity says so, so it can miss the decomposition that ends a real window. It assumes that by-products never return, so that an uphill cycle can run, that a dose of Si or B limits itself, and that just one layer of a compound film can react in a cycle, and mixes freely. It also assumes that H and a co-reactant's own species don't crowd the precursor's, though in DFT's layers they do. Many windows rest on that, so a note gives rev-vdW-DF2's value with shared crowding where it differs. Each cycle has its own list of steps, whose choice can change a carbon-bearing precursor's growth hundreds of times, and decide whether there is any. A full layer can jam, since a step's products need their whole size in it, which can give a false lack of growth. Growth can be very sensitive to those sizes: making one residue 7% smaller cut one cycle's a hundredfold, and giving fragments that differ only in H their own sizes, in place of one, moved some onsets by over 200 K, in several functionals alike. Growth counts as the film's where it's near its composition, the precursor doesn't go on depositing with its residues, and no one foreign solid stays favoured, with over one atom a nm² of its foreign elements on the face, through all the doses (in unlimited growth, the precursor's) of the last cycle, or of most of the last ones where they swing. One usually is after some dose, so a real film may be impure. Growth doesn't count as self-limited where a longer dose of the precursor, or of a co-reactant with Al or Zn, was found to raise the deposit steeply, to several layers. All four functionals put every checked deposition from a halide, a carbonyl or RuO4 too far uphill, by about half of its enthalpy's mean size, so a lack of growth, or etching, may be false even where they agree. This model missed our pass mark against published processes (70% of each outcome right, and temperatures within 50 K, better than guessing their median and 75% in order). So did an earlier version, whose cases guided its changes. It ran at its own doses, on flat faces, and is fitted to no case, but wasn't built blind to any. Growth counted, self-limited or not, at any temperature that the paper tried, unless one foreign solid stayed favoured. The figures are rev-vdW-DF2's. Its new cases are too few for a pass. Of 6 processes that grew the metal, it grew it in 3, but all of those are just old cases with one more dose. In 6 that grew an oxide or a nitride, it grew no metal, but nothing else either. For 7 precursors, its temperatures of decomposition were a mean 219 K from the published ones (42% of the absolute temperature; +162 K with its sign), or 120 K (23%; +40 K) if their carbon can become graphite, against 85 K for guessing their median. Many of the published ones are only upper bounds, and one is disputed. On the old cases, which are no test of the changes, it grew the metal in 19 of the 24 that did (RPBE in 4, and rev-vdW-DF2 in 2 if every adsorbate crowds every other), and wrongly in 3 of the 11 that didn't. It was off by 78 K (16%; +58 K) in 18 lowest reported temperatures of growth, against 47 K for guessing, and by 267 K (50%; +255 K) in 8 of decomposition, or 126 K (24%; +37 K) with graphite, against 86 K. Temperatures outside 50 to 650 °C count as those ends, and without graphite 9 of the 15 precursors didn't decompose below 650 °C. Most of the processes that grew the metal burn the ligands of Ru, Rh or Ir, and none confirms the model's growth from a chloride, or of a silicide or an aluminide. The model also missed our pass mark on published processes for Co, Cu, Ni, Pt, W and four nitrides, with no silicide or aluminide among them. They were listed beforehand, but the model was then changed after runs on closely related cycles, and a few weren't calculated. In rev-vdW-DF2 it grew the metal in 13 of 15 that did (7 if every adsorbate crowds every other, and 4 in RPBE), though two of those were only a Cu precursor's own decomposition. The count stayed at 13 until more of nitrogen's steps were added, which made it 14, but that came after these results had been seen, so the gain is no test. It grew the metal in just 2 of 12 more that had been set aside as poorer tests. It grew a conducting nitride in 2 of 10 that did, and only from 450 °C. Of 28 that gave an oxide, another nitride or nothing, it wrongly grew the conductor in 11 (4 with that crowding), and nothing in 14. With O₂ or O₃ as the only co-reactant, all 12 processes of Co, Cu, Ni and W really gave oxides, but it gave the metal in 7. It was off by a mean 122 K (23% of the absolute temperature; +89 K with its sign) in 11 lowest reported temperatures of growth, most of all on the nitrides, against 79 K for guessing their median. In 11 temperatures of decomposition, many only bounds and none on Cu or Ni, it was off by 264 K (51%; +264 K), or 135 K (26%; +84 K) with graphite, against 66 K. Those figures count as 650 °C the 2 that didn't grow below that, and the 7 that didn't decompose (1 with graphite)."], "members": [{"member": "(CH3)2NNH2", "note": "On a nitride the model has only some of the states through which a real cycle may run, and the metal has to lose its halogens and organic ligands before it joins the film. That can decide the outcome, so a lack of growth may be false. Any metal from the precursor by itself grows at this compound face's rates, though it would soon cover the face, so such growth may be false. The precursor's carbon has no sink in the model's main runs, so any that stays shuts the face, and limits the growth by assumption. A lack of deposition by the precursor alone, or a window's upper end, is therefore no sign that it's stable. In the other limit, if its carbon can also become graphite with no barrier, which may be too easy, the precursor alone first goes on depositing at 250 °C in rev-vdW-DF2. Only bare C atoms and chains become graphite, so any other fragments can jam the face, and delay that by over 100 K.", "rev-vdW-DF2": 0.0, "r²SCAN+rVV10": 0.0, "optB88-vdW": 0.0, "RPBE": 0.0}, {"member": "(CH3)3CNH2", "note": "On a nitride the model has only some of the states through which a real cycle may run, and the metal has to lose its halogens and organic ligands before it joins the film. That can decide the outcome, so a lack of growth may be false. Any metal from the precursor by itself grows at this compound face's rates, though it would soon cover the face, so such growth may be false. The precursor's carbon has no sink in the model's main runs, so any that stays shuts the face, and limits the growth by assumption. A lack of deposition by the precursor alone, or a window's upper end, is therefore no sign that it's stable. In the other limit, if its carbon can also become graphite with no barrier, which may be too easy, the precursor alone first goes on depositing at 250 °C in rev-vdW-DF2. Only bare C atoms and chains become graphite, so any other fragments can jam the face, and delay that by over 100 K.", "rev-vdW-DF2": 0.0, "r²SCAN+rVV10": 0.0, "optB88-vdW": 0.0, "RPBE": 0.0}, {"member": "H2 and then NH3", "note": "On a nitride the model has only some of the states through which a real cycle may run, and the metal has to lose its halogens and organic ligands before it joins the film. That can decide the outcome, so a lack of growth may be false. In rev-vdW-DF2 a deposit of another composition grows at 225 to 325 °C, which doesn't count as the film. At 225 °C the solids gain 1.7 N for each Ta. Any metal from the precursor by itself grows at this compound face's rates, though it would soon cover the face, so such growth may be false. The precursor's carbon has no sink in the model's main runs, so any that stays shuts the face, and limits the growth by assumption. A lack of deposition by the precursor alone, or a window's upper end, is therefore no sign that it's stable. In the other limit, if its carbon can also become graphite with no barrier, which may be too easy, the precursor alone first goes on depositing at 250 °C in rev-vdW-DF2. Only bare C atoms and chains become graphite, so any other fragments can jam the face, and delay that by over 100 K. Growth counts as self-limited at 625 to 650 °C in RPBE, though it's unlimited at a lower temperature. Only thresholds tell the two apart, so it may still rise in step with the dose. In rev-vdW-DF2 at 275 to 400 °C a dose converts or removes nearly all of the main solid in the one layer within reach, so with a deeper reach it might go on.", "rev-vdW-DF2": 0.0, "r²SCAN+rVV10": 0.0, "optB88-vdW": 0.0, "RPBE": 0.0}, {"member": "N2H4", "note": "With shared crowding, 25 K. On a nitride the model has only some of the states through which a real cycle may run, and the metal has to lose its halogens and organic ligands before it joins the film. That can decide the outcome, so a lack of growth may be false. In rev-vdW-DF2 a deposit of another composition grows at 375 to 475 °C, which doesn't count as the film. At 375 °C the solids gain 0.47 N for each Ta. Any metal from the precursor by itself grows at this compound face's rates, though it would soon cover the face, so such growth may be false. The precursor's carbon has no sink in the model's main runs, so any that stays shuts the face, and limits the growth by assumption. A lack of deposition by the precursor alone, or a window's upper end, is therefore no sign that it's stable. In the other limit, if its carbon can also become graphite with no barrier, which may be too easy, the precursor alone first goes on depositing at 250 °C in rev-vdW-DF2. Only bare C atoms and chains become graphite, so any other fragments can jam the face, and delay that by over 100 K. Growth counts as self-limited at 625 °C in RPBE, though it's unlimited at a lower temperature. Only thresholds tell the two apart, so it may still rise in step with the dose. In rev-vdW-DF2 at 200 to 225 and 275 to 325 °C a dose converts or removes nearly all of the main solid in the one layer within reach, so with a deeper reach it might go on.", "rev-vdW-DF2": 0.0, "r²SCAN+rVV10": 0.0, "optB88-vdW": 0.0, "RPBE": 0.0}, {"member": "NH3", "note": "On a nitride the model has only some of the states through which a real cycle may run, and the metal has to lose its halogens and organic ligands before it joins the film. That can decide the outcome, so a lack of growth may be false. In rev-vdW-DF2 a deposit of another composition grows at 225 to 325 °C, which doesn't count as the film. At 225 °C the solids gain 1.7 N for each Ta. Any metal from the precursor by itself grows at this compound face's rates, though it would soon cover the face, so such growth may be false. The precursor's carbon has no sink in the model's main runs, so any that stays shuts the face, and limits the growth by assumption. A lack of deposition by the precursor alone, or a window's upper end, is therefore no sign that it's stable. In the other limit, if its carbon can also become graphite with no barrier, which may be too easy, the precursor alone first goes on depositing at 250 °C in rev-vdW-DF2. Only bare C atoms and chains become graphite, so any other fragments can jam the face, and delay that by over 100 K. In rev-vdW-DF2 at 300 to 375 °C a dose converts or removes nearly all of the main solid in the one layer within reach, so with a deeper reach it might go on.", "rev-vdW-DF2": 0.0, "r²SCAN+rVV10": 0.0, "optB88-vdW": 0.0, "RPBE": 0.0}, {"member": "NH3 and then H2", "note": "With shared crowding, 50 K. On a nitride the model has only some of the states through which a real cycle may run, and the metal has to lose its halogens and organic ligands before it joins the film. That can decide the outcome, so a lack of growth may be false. In rev-vdW-DF2 a deposit of another composition grows at 225 to 250 °C, which doesn't count as the film. At 225 °C the solids gain 1.4 N for each Ta. Any metal from the precursor by itself grows at this compound face's rates, though it would soon cover the face, so such growth may be false. The precursor's carbon has no sink in the model's main runs, so any that stays shuts the face, and limits the growth by assumption. A lack of deposition by the precursor alone, or a window's upper end, is therefore no sign that it's stable. In the other limit, if its carbon can also become graphite with no barrier, which may be too easy, the precursor alone first goes on depositing at 250 °C in rev-vdW-DF2. Only bare C atoms and chains become graphite, so any other fragments can jam the face, and delay that by over 100 K. Growth counts as self-limited at 575 to 650 °C in RPBE, though it's unlimited at a lower temperature. Only thresholds tell the two apart, so it may still rise in step with the dose. In rev-vdW-DF2 at 275 to 400 °C a dose converts or removes nearly all of the main solid in the one layer within reach, so with a deeper reach it might go on.", "rev-vdW-DF2": 0.0, "r²SCAN+rVV10": 0.0, "optB88-vdW": 0.0, "RPBE": 0.0}], "agreement": {"margin": 25.0, "all methods but RPBE": {"on_each_member's_sign": {"agree": 0, "disagree": 0, "too_close_to_tell": 6}, "on_each_pair's_order": {"agree": 0, "disagree": 0, "too_close_to_tell": 15}}, "all methods": {"on_each_member's_sign": {"agree": 0, "disagree": 0, "too_close_to_tell": 6}, "on_each_pair's_order": {"agree": 0, "disagree": 0, "too_close_to_tell": 15}}, "r²SCAN+rVV10 against rev-vdW-DF2": {"on_each_member's_sign": {"agree": 0, "disagree": 0, "too_close_to_tell": 6}, "on_each_pair's_order": {"agree": 0, "disagree": 0, "too_close_to_tell": 15}, "mean_difference": 0.0, "mean_absolute_difference_as_percent_of_the_mean_size": null, "mean_absolute_difference_in_changes_between_members_as_percent_of_their_mean_size": null}, "optB88-vdW against rev-vdW-DF2": {"on_each_member's_sign": {"agree": 0, "disagree": 0, "too_close_to_tell": 6}, "on_each_pair's_order": {"agree": 0, "disagree": 0, "too_close_to_tell": 15}, "mean_difference": 0.0, "mean_absolute_difference_as_percent_of_the_mean_size": null, "mean_absolute_difference_in_changes_between_members_as_percent_of_their_mean_size": null}, "RPBE against rev-vdW-DF2": {"on_each_member's_sign": {"agree": 0, "disagree": 0, "too_close_to_tell": 6}, "on_each_pair's_order": {"agree": 0, "disagree": 0, "too_close_to_tell": 15}, "mean_difference": 0.0, "mean_absolute_difference_as_percent_of_the_mean_size": null, "mean_absolute_difference_in_changes_between_members_as_percent_of_their_mean_size": null}}}]}